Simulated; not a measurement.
{"formula": "ThTe3", "space_group": "P2_1/m", "property": "lattice thermal conductivity", "of": {"temperature_K": 300}, "method": {"name": "the phonons' Boltzmann equation with three-phonon, four-phonon and isotope scattering, and wave-like tunnelling between branches, on forces from r²SCAN+rVV10", "program": "The DFT code, phono3py 4.13 and FourPhonon 1.3, with our own scripts for the force constants", "known_error": "In our test of r²SCAN+rVV10 near 300 K on 14 crystals of layers or chains, and none of molecules, it was typically a factor of 1.4 from the measured value, and mostly too high."}, "notes": ["The conductivity is a mean over directions, for the perfect lattice as it is at 0 K, whether or not that survives to this temperature.", "The force constants were fitted to the forces in 178 randomly displaced supercells, with Born charges found by perturbation theory with r²SCAN.", "Across weak bonds the value is the least sure: in three layered crystals, other random supercells moved it by 11 to 24%, and the ratio of the best direction to the worst by up to 37%.", "The strongest bonds set the cubic forces' share, which says little of a loosely held atom.", "The carriers' medians are weighted by the heat that each mode carries, and that of the free path needn't be the product of the other two. These medians follow whichever modes still carry the heat, so more scattering can raise them.", "The carriers' speed along a direction is only its part that way, and the figures that name no direction are of the mean.", "Branches are counted from the lowest at each wavevector.", "The phonons' mesh has 1,309 wavevectors, and a listed mode's share of the heat is that of all its equivalent wavevectors together. The modes nearest Γ also stand for the longer waves that the mesh misses, so their shares, and those of the lowest frequencies, depend on the mesh. The four-phonon rates are sampled at random, so the lifetime and share of a mode that is scattered mostly that way can be far off.", "Tunnelling between branches is in the conductivity, and is left out of the shares of the heat and of the medians.", "An element's sites are numbered in the order in which the structure lists them.", "Wavevectors q are in the reciprocal axes of the conventional cell.", "The vibrations are calculated without spin–orbit coupling, which can shift them with such heavy atoms.", "The remaining notes are on the crystal's structure and ground state.", "Without spin–orbit coupling, a narrow gap in r²SCAN+rVV10 of a compound of Sb, Te, Hg or Tl can be too wide as well as too narrow.", "With spin–orbit coupling a gap in r²SCAN+rVV10 is usually too narrow, so it needn't be nearer the real one than the gap without."], "values": {"conductivity_W_per_m_K": 1.9, "conductivity_by_axis_W_per_m_K": {"a": 2.2, "b": 2.9, "c": 0.55}, "principal_conductivities_W_per_m_K": [0.52, 2.2, 2.9], "isotopically_pure_conductivity_W_per_m_K": 1.9, "conductivity_in_100_nm_grains_W_per_m_K": 1.3, "conductivity_by_axis_within_one_100_nm_grain_W_per_m_K": {"a": 1.7, "b": 1.9, "c": 0.31}, "frequency_below_which_heat_is_carried_in_100_nm_grains_cm-1": {"50%": 35, "90%": 90}, "percent_of_heat_by_the_lowest_three_branches_in_100_nm_grains": 62, "lattice_thermal_diffusivity_mm2_per_s": 1.7, "isochoric_heat_capacity_MJ_per_m3_K": 1.13, "heat_carriers": {"median_free_path_nm": 29, "median_speed_km_per_s": 1.3, "median_lifetime_ps": 20, "percent_of_heat_capacity_that_carries_half_the_heat": 2.0}, "heat_carriers_along_the_best_direction": {"median_speed_km_per_s": 1.2, "median_lifetime_ps": 21, "percent_of_heat_capacity_that_carries_half_the_heat": 1.2}, "heat_carriers_along_the_worst_direction": {"median_speed_km_per_s": 0.92, "median_lifetime_ps": 59, "percent_of_heat_capacity_that_carries_half_the_heat": 0.12}, "frequency_below_which_heat_is_carried_cm-1": {"50%": 28, "90%": 66}, "percent_of_heat_by_frequency_cm-1": {"0 to 20": 36, "20 to 40": 35, "40 to 60": 17, "60 to 80": 4, "80 to 100": 2, "100 to 120": 2, "over 120": 4}, "percent_of_heat_by_branch": {"1": 22, "2": 25, "3": 26, "4": 5, "5": 4, "6": 3, "7 to 24": 16}, "modes_that_carry_the_most_heat": [{"branch": 3, "at": "q = (0, 1/17, 0)", "equivalent_wavevectors": 2, "frequency_cm-1": 14, "speed_km_per_s": 3.0, "lifetime_ps": 220, "percent_of_heat": 4.3}, {"branch": 3, "at": "q = (1/11, 1/17, 0)", "equivalent_wavevectors": 4, "frequency_cm-1": 18, "speed_km_per_s": 2.6, "lifetime_ps": 63, "percent_of_heat": 1.7}, {"branch": 3, "at": "q = (0, 1/17, 1/7)", "equivalent_wavevectors": 4, "frequency_cm-1": 16, "speed_km_per_s": 2.6, "lifetime_ps": 60, "percent_of_heat": 1.6}, {"branch": 2, "at": "q = (1/11, 0, 0)", "equivalent_wavevectors": 2, "frequency_cm-1": 7, "speed_km_per_s": 1.3, "lifetime_ps": 340, "percent_of_heat": 1.5}, {"branch": 1, "at": "q = (0, 1/17, 1/7)", "equivalent_wavevectors": 4, "frequency_cm-1": 8, "speed_km_per_s": 1.2, "lifetime_ps": 210, "percent_of_heat": 1.2}, {"branch": 3, "at": "q = (1/11, 1/17, −1/7)", "equivalent_wavevectors": 4, "frequency_cm-1": 19, "speed_km_per_s": 2.4, "lifetime_ps": 57, "percent_of_heat": 1.2}, {"branch": 2, "at": "q = (0, 1/17, 1/7)", "equivalent_wavevectors": 4, "frequency_cm-1": 9, "speed_km_per_s": 1.4, "lifetime_ps": 140, "percent_of_heat": 1.0}, {"branch": 1, "at": "q = (0, 1/17, 0)", "equivalent_wavevectors": 2, "frequency_cm-1": 6, "speed_km_per_s": 1.4, "lifetime_ps": 220, "percent_of_heat": 0.9}], "heat_capacity_weighted_anharmonic_linewidth_percent_of_frequency": 1.7, "cubic_forces_at_classical_thermal_displacements_percent_of_harmonic": 20, "four_phonon_percent_of_heat_carrying_phonons_scattering": 17, "tunnelling_percent_of_conductivity": 2}, "structure": {"cell": {"a": 6.216, "b": 4.414, "c": 10.506, "beta": 97.71}, "sites": [["Th", "2e", 0.2148, 0.25, 0.341], ["Te", "2e", 0.0549, 0.25, 0.8314], ["Te", "2e", 0.6137, 0.25, 0.8437], ["Te", "2e", 0.7351, 0.25, 0.4367]], "relaxed_in": "r²SCAN+rVV10", "starting_structure": "a calculated one from the Materials Project"}, "ground_state": {"method": "r²SCAN+rVV10", "program": "dft", "energy_above_hull_meV_per_atom": 0, "magnetic_order": "none"}, "notes_on_the_results": {"notes": ["The direction of the lowest principal value lies 1° from the normal to a and b.", "The conductivity would be 28% higher without four-phonon scattering, and 3% lower in the relaxation-time approximation.", "Our own correction for the longest sound waves, which phono3py's mesh samples poorly, gives 9% of the conductivity.", "The grains' walls are taken to scatter every phonon. The conductivity in grains includes 0.05 W/(m K) of tunnelling, which was calculated again with the walls' scattering added to the modes' widths. The values by axis within one grain include tunnelling.", "By the fitted force constants, the lowest optical mode at Γ is 31 cm⁻¹, with 95% of its kinetic energy on Te (51% on Te2 and 42% on Te1); and the lowest mode of the waves that double the cell, at q = (0, 0, 1/2), is 12 cm⁻¹, moving the atoms mostly along a, with 60% of its kinetic energy on Te (22% on Te3 and 19% on Te1) and 40% on Th. Under 40 cm⁻¹ the fit can be off by tens of cm⁻¹, and can hide a weak instability. A mode can be low because its atoms are heavy, so these shares needn't show which atom is held most loosely.", "A separate calculation of its harmonic spectrum, by frozen waves, found no imaginary mode at its own wavevectors."]}, "run_times": {"this_property": ["Drawing of randomly displaced supercells: 1 s on 4 vCPUs (Intel Xeon).", "r²SCAN+rVV10 single point, 182 runs: from 10 s (24 atoms, 12 k-points) to 48 s (40 atoms, 24 k-points) on 16 vCPUs, summing to 75 min.", "r²SCAN DFPT permittivity and Born charges with their ground state (8 atoms, 144 k-points, 540-point k-mesh for the density and further k-points of its own for the field's response): 3.0 min on 16 vCPUs (AMD EPYC).", "phono3py and FourPhonon, phonon Boltzmann transport with three-phonon scattering and randomly sampled four-phonon processes, after a fit of force constants to given forces (8 atoms, 1,309 three-phonon q-points): 4.2 min on 16 vCPUs (AMD EPYC).", "Together these used 22 vCPU-hours."]}}